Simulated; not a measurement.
{"formula": "Ni4Rh3Ir2", "space_group": "C2/m", "property": "orbital make-up of the electronic states", "method": {"name": "r²SCAN, with Löwdin's projections of the states", "program": "our DFT code", "known_error": "In our tests on 61 crystals, our DFT code and VASP agreed within 0.05 eV on a centre and 1 point on a share nine times in ten, but another choice of orbitals often changes a share by 10 to 60% of itself, and typically moves a centre by 0.1 eV, or by 0.3 for an early metal's d and 0.7 for a metal's p."}, "notes": ["Our DFT code projects the states on free atoms' orbitals, made orthogonal by Löwdin's method, and our own script averages over energy, so counts and shares are approximate.", "A shell's centre is the mean energy of the middle 80% of its filled states, over all its element's atoms, and its marks are the means around their 10% and 90% points. Its count includes its share of the bonds, so a formally empty shell has one too.", "Energies are from the Fermi level, and states are counted down to −12 eV. A shell may have gaps between its marks, so its centre is a mean and needn't be a level. Weight in a distant band can pull a mark far out, and the centre too.", "Densities of states are of both spins, and are converged to about 5%, except beside narrow peaks and in dips. Those at the Fermi level are averaged over about 0.1 eV, so beside a steep edge they take in its tail.", "The rest of the states lies in shells that aren't named, such as most elements' outer s, or in no orbital, as between the atoms. Most metals' empty p shells aren't projected on, so their neighbours' counts and shares take in part of that weight.", "These states are calculated without spin–orbit coupling, which would split Ir 5d.", "The remaining notes are on the crystal's structure and ground state.", "The magnetic orders were compared without spin–orbit coupling, which is strong on Rh, and can change which is lowest.", "r²SCAN can give a metal moments that are too large, or that the real one lacks, and can choose the wrong order."], "values": {"filled_shells": {"Ni 3d": {"electrons_per_atom": 8.7, "centre_eV": -2.22, "lower_mark_eV": -4.2, "upper_mark_eV": -0.7}, "Rh 4d": {"electrons_per_atom": 8.2, "centre_eV": -3.09, "lower_mark_eV": -5.5, "upper_mark_eV": -0.7}, "Ir 5d": {"electrons_per_atom": 7.9, "centre_eV": -3.71, "lower_mark_eV": -6.3, "upper_mark_eV": -0.7}}, "states_at_the_fermi_level_per_eV_per_atom": 1.13, "mean_states_per_eV_per_atom_in_ranges_from_the_fermi_level": {"−1.5 to 0 eV": 1.53, "−0.3 to 0 eV": 1.16, "0 to 0.3 eV": 1.12, "0 to 1.5 eV": 0.83}, "shares_at_the_fermi_level_percent": {"Ni 3d": 40, "Rh 4d": 32, "Ir 5d": 21, "the rest": 6}, "states_at_the_fermi_level_per_eV_per_atom_of_its_element": {"Ni 3d": 1.02, "Rh 4d": 1.1, "Ir 5d": 1.08}}, "structure": {"cell": {"a": 13.675, "b": 2.644, "c": 6.337, "beta": 90.08}, "sites": [["Ni", "4i", 0.2227, 0, 0.3386], ["Ni", "4i", 0.4439, 0, 0.6651], ["Rh", "2a", 0, 0, 0], ["Rh", "4i", 0.1113, 0, 0.6585], ["Ir", "4i", 0.3328, 0, 0.9932]], "relaxed_in": "r²SCAN", "starting_structure": "a calculated one from the Alexandria database"}, "ground_state": {"method": "r²SCAN", "program": "our DFT code", "energy_above_hull_meV_per_atom": 55, "magnetic_order": "ferromagnetic"}, "notes_on_the_results": {"notes": ["Within 1.5 eV of the Fermi level the density of states, per eV and atom and averaged over about 0.1 eV, is highest (2.01) at the lower end of that range. Within 1.5 eV of the Fermi level it is lowest (0.33) at the upper end of that range."]}, "run_times": {"this_property": ["Our DFT code, r²SCAN single point with density of states (9 atoms, 1,176 k-points, 6,875-point k-mesh for the density of states, spin-polarised): 7.2 min on 16 vCPUs (Intel Xeon)."]}}